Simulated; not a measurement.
{"series": "A molecule breaks one of a surface atom's bonds (the etchant: HF; the proton's relay: none; the surface: α-cristobalite SiO₂(101) with 4.9 single silanols per nm²; the site: 1; the atom's end groups at first: F; the reacting element: Hf; the kind of bond: one to the solid; the earlier steps' gas: HF)", "what_changes": "the number of earlier steps on that atom", "about": "These values are gathered from the members' own records, and the series may have further members that aren't given here. A pair of members is compared in the methods that have both. The methods disagree on it if two put it in opposite orders, each by more than any stated margin, and it's otherwise too close to tell if one is within that margin. Signs are counted likewise. A percentage is null where the mean size is within the margin. Agreement between methods doesn't show that they're right.", "quantities": [{"quantity": "the barrier from the lowest earlier minimum on the surface to the saddle, in eV", "methods_and_checks": [{"for": ["0, (*O)₃HfF, bond to *O (a back bond)"], "about": "Plane-wave PAW DFT on slabs in VASP 6.6.1, with no zero-point terms. A learned potential proposed the structures, r²SCAN+rVV10 converged them, and any other method is a single point on those. Where 17 saddles from the same search were set against experiments, mostly for small molecules on silicon and metals, r²SCAN+rVV10's energy from the gas was off by 0.38 eV on average (70% of their mean size), and too low in 16. Against seven measured activation energies of eliminations from silanes, halodisilanes and germanes in the gas, r²SCAN+rVV10 with zero-point terms was off by 0.18 eV on average (8%), and missed our mark on the changes between like reactions (0.28 eV off, or about 100% of their mean size). On those molecules ωB97M-V (7%) and CCSD(T) (5%) met our marks. The highest step of one atom's removal didn't predict the measured activation energies of eight whole etches of Si and SiO₂, and missed our mark. Three of those, all by halogens or their atoms, had a stage for which no path to a stable product was found, and the other five were off by 0.8 eV on average (about 80%). These checks, and any counts of repeated searches, are from calculations in our DFT code, another code. The quickest 26 of 28 steps that were searched afresh in both codes had the same sort of outcome, though in one a search found only a part of the path. Their r²SCAN+rVV10 barriers and other energies differed by a mean 0.018 eV (under 2%), and by at most 0.05 eV but for two reaction energies (0.13 and 0.28 eV), whose searches probably found different products. The other 2 weren't compared. RPBE has no dispersion term, so can put a state that dispersion binds, as it does a large adsorbed molecule, far too high. The methods' agreement is therefore also counted without it. A value “on a cluster” is a hybrid's on the slab, corrected to the named method on a cluster that is cut from it, and so isn't independent of that hybrid's."}, {"for": ["1, (*O)₂HfF₂, bond to *O (a back bond)", "2, (*O)HfF₃, bond to *O (a back bond)"], "about": "Plane-wave PAW DFT on slabs in VASP 6.6.1, with no zero-point terms. A learned potential proposed the structures, r²SCAN+rVV10 converged them, and any other method is a single point on those. Where 17 saddles from the same search were set against experiments, mostly for small molecules on silicon and metals, r²SCAN+rVV10's energy from the gas was off by 0.38 eV on average (70% of their mean size), and too low in 16. Against seven measured activation energies of eliminations from silanes, halodisilanes and germanes in the gas, r²SCAN+rVV10 with zero-point terms was off by 0.18 eV on average (8%), and missed our mark on the changes between like reactions (0.28 eV off, or about 100% of their mean size). On those molecules ωB97M-V (7%) and CCSD(T) (5%) met our marks. The highest step of one atom's removal didn't predict the measured activation energies of eight whole etches of Si and SiO₂, and missed our mark. Three of those, all by halogens or their atoms, had a stage for which no path to a stable product was found, and the other five were off by 0.8 eV on average (about 80%). These checks, and any counts of repeated searches, are from calculations in our DFT code, another code. The quickest 26 of 28 steps that were searched afresh in both codes had the same sort of outcome, though in one a search found only a part of the path. Their r²SCAN+rVV10 barriers and other energies differed by a mean 0.018 eV (under 2%), and by at most 0.05 eV but for two reaction energies (0.13 and 0.28 eV), whose searches probably found different products. The other 2 weren't compared. RPBE has no dispersion term, so can put a state that dispersion binds, as it does a large adsorbed molecule, far too high. The methods' agreement is therefore also counted without it."}], "members": [{"member": "0, (*O)₃HfF, bond to *O (a back bond)", "note": "Its own record lists a doubt. The bond may stay as a dative one, so this is an addition across it.", "r²SCAN+rVV10": 0.39, "HSE06-D3(BJ)": 0.37, "rev-vdW-DF2": 0.39, "RPBE": 0.32, "ωB97M-V on a cluster": 0.46}, {"member": "1, (*O)₂HfF₂, bond to *O (a back bond)", "note": "Only a part of the step has a saddle. Its path passes a lower adduct in which the bond stays as a dative one (intermediate 1, 0.11 eV below the product in r²SCAN+rVV10), and like steps that are written as additions stop at that adduct."}, {"member": "2, (*O)HfF₃, bond to *O (a back bond)", "r²SCAN+rVV10": 0.49, "HSE06-D3(BJ)": 0.67, "rev-vdW-DF2": 0.59, "RPBE": 0.8}], "agreement": {"margin": 0.03, "all methods but RPBE and ωB97M-V on a cluster": {"on_each_member's_sign": {"agree": 2, "disagree": 0}, "on_each_pair's_order": {"agree": 1, "disagree": 0}}, "all methods": {"on_each_member's_sign": {"agree": 2, "disagree": 0}, "on_each_pair's_order": {"agree": 1, "disagree": 0}}, "HSE06-D3(BJ) against r²SCAN+rVV10": {"on_each_member's_sign": {"agree": 2, "disagree": 0}, "on_each_pair's_order": {"agree": 1, "disagree": 0}, "mean_difference": 0.08, "mean_absolute_difference_as_percent_of_the_mean_size": 22.7, "mean_absolute_difference_in_changes_between_members_as_percent_of_their_mean_size": 200.0}, "rev-vdW-DF2 against r²SCAN+rVV10": {"on_each_member's_sign": {"agree": 2, "disagree": 0}, "on_each_pair's_order": {"agree": 1, "disagree": 0}, "mean_difference": 0.05, "mean_absolute_difference_as_percent_of_the_mean_size": 11.4, "mean_absolute_difference_in_changes_between_members_as_percent_of_their_mean_size": 100.0}, "RPBE against r²SCAN+rVV10": {"on_each_member's_sign": {"agree": 2, "disagree": 0}, "on_each_pair's_order": {"agree": 1, "disagree": 0}, "mean_difference": 0.12, "mean_absolute_difference_as_percent_of_the_mean_size": 43.2, "mean_absolute_difference_in_changes_between_members_as_percent_of_their_mean_size": 380.0}}}, {"quantity": "the largest rise on the whole way from the reactants to the products, any desorption included, in eV", "methods_and_checks": [{"for": ["0, (*O)₃HfF, bond to *O (a back bond)"], "about": "Plane-wave PAW DFT on slabs in VASP 6.6.1, with no zero-point terms. A learned potential proposed the structures, r²SCAN+rVV10 converged them, and any other method is a single point on those. Where 17 saddles from the same search were set against experiments, mostly for small molecules on silicon and metals, r²SCAN+rVV10's energy from the gas was off by 0.38 eV on average (70% of their mean size), and too low in 16. Against seven measured activation energies of eliminations from silanes, halodisilanes and germanes in the gas, r²SCAN+rVV10 with zero-point terms was off by 0.18 eV on average (8%), and missed our mark on the changes between like reactions (0.28 eV off, or about 100% of their mean size). On those molecules ωB97M-V (7%) and CCSD(T) (5%) met our marks. The highest step of one atom's removal didn't predict the measured activation energies of eight whole etches of Si and SiO₂, and missed our mark. Three of those, all by halogens or their atoms, had a stage for which no path to a stable product was found, and the other five were off by 0.8 eV on average (about 80%). These checks, and any counts of repeated searches, are from calculations in our DFT code, another code. The quickest 26 of 28 steps that were searched afresh in both codes had the same sort of outcome, though in one a search found only a part of the path. Their r²SCAN+rVV10 barriers and other energies differed by a mean 0.018 eV (under 2%), and by at most 0.05 eV but for two reaction energies (0.13 and 0.28 eV), whose searches probably found different products. The other 2 weren't compared. RPBE has no dispersion term, so can put a state that dispersion binds, as it does a large adsorbed molecule, far too high. The methods' agreement is therefore also counted without it. A value “on a cluster” is a hybrid's on the slab, corrected to the named method on a cluster that is cut from it, and so isn't independent of that hybrid's."}, {"for": ["1, (*O)₂HfF₂, bond to *O (a back bond)", "2, (*O)HfF₃, bond to *O (a back bond)"], "about": "Plane-wave PAW DFT on slabs in VASP 6.6.1, with no zero-point terms. A learned potential proposed the structures, r²SCAN+rVV10 converged them, and any other method is a single point on those. Where 17 saddles from the same search were set against experiments, mostly for small molecules on silicon and metals, r²SCAN+rVV10's energy from the gas was off by 0.38 eV on average (70% of their mean size), and too low in 16. Against seven measured activation energies of eliminations from silanes, halodisilanes and germanes in the gas, r²SCAN+rVV10 with zero-point terms was off by 0.18 eV on average (8%), and missed our mark on the changes between like reactions (0.28 eV off, or about 100% of their mean size). On those molecules ωB97M-V (7%) and CCSD(T) (5%) met our marks. The highest step of one atom's removal didn't predict the measured activation energies of eight whole etches of Si and SiO₂, and missed our mark. Three of those, all by halogens or their atoms, had a stage for which no path to a stable product was found, and the other five were off by 0.8 eV on average (about 80%). These checks, and any counts of repeated searches, are from calculations in our DFT code, another code. The quickest 26 of 28 steps that were searched afresh in both codes had the same sort of outcome, though in one a search found only a part of the path. Their r²SCAN+rVV10 barriers and other energies differed by a mean 0.018 eV (under 2%), and by at most 0.05 eV but for two reaction energies (0.13 and 0.28 eV), whose searches probably found different products. The other 2 weren't compared. RPBE has no dispersion term, so can put a state that dispersion binds, as it does a large adsorbed molecule, far too high. The methods' agreement is therefore also counted without it."}], "members": [{"member": "0, (*O)₃HfF, bond to *O (a back bond)", "note": "Its own record lists a doubt. The bond may stay as a dative one, so this is an addition across it.", "r²SCAN+rVV10": 0.39, "HSE06-D3(BJ)": 0.37, "rev-vdW-DF2": 0.39, "RPBE": 0.32, "ωB97M-V on a cluster": 0.46}, {"member": "1, (*O)₂HfF₂, bond to *O (a back bond)", "note": "Only a part of the step has a saddle. Its path passes a lower adduct in which the bond stays as a dative one (intermediate 1, 0.11 eV below the product in r²SCAN+rVV10), and like steps that are written as additions stop at that adduct."}, {"member": "2, (*O)HfF₃, bond to *O (a back bond)", "r²SCAN+rVV10": 1.72, "HSE06-D3(BJ)": 1.67, "rev-vdW-DF2": 1.37, "RPBE": 0.8}], "agreement": {"margin": 0.03, "all methods but RPBE and ωB97M-V on a cluster": {"on_each_member's_sign": {"agree": 2, "disagree": 0}, "on_each_pair's_order": {"agree": 1, "disagree": 0}}, "all methods": {"on_each_member's_sign": {"agree": 2, "disagree": 0}, "on_each_pair's_order": {"agree": 1, "disagree": 0}}, "HSE06-D3(BJ) against r²SCAN+rVV10": {"on_each_member's_sign": {"agree": 2, "disagree": 0}, "on_each_pair's_order": {"agree": 1, "disagree": 0}, "mean_difference": -0.035, "mean_absolute_difference_as_percent_of_the_mean_size": 3.3, "mean_absolute_difference_in_changes_between_members_as_percent_of_their_mean_size": 2.3}, "rev-vdW-DF2 against r²SCAN+rVV10": {"on_each_member's_sign": {"agree": 2, "disagree": 0}, "on_each_pair's_order": {"agree": 1, "disagree": 0}, "mean_difference": -0.175, "mean_absolute_difference_as_percent_of_the_mean_size": 16.6, "mean_absolute_difference_in_changes_between_members_as_percent_of_their_mean_size": 26.3}, "RPBE against r²SCAN+rVV10": {"on_each_member's_sign": {"agree": 2, "disagree": 0}, "on_each_pair's_order": {"agree": 1, "disagree": 0}, "mean_difference": -0.495, "mean_absolute_difference_as_percent_of_the_mean_size": 46.9, "mean_absolute_difference_in_changes_between_members_as_percent_of_their_mean_size": 63.9}}}, {"quantity": "the saddle's energy from the gas, in eV", "methods_and_checks": [{"for": ["0, (*O)₃HfF, bond to *O (a back bond)"], "about": "Plane-wave PAW DFT on slabs in VASP 6.6.1, with no zero-point terms. A learned potential proposed the structures, r²SCAN+rVV10 converged them, and any other method is a single point on those. Where 17 saddles from the same search were set against experiments, mostly for small molecules on silicon and metals, r²SCAN+rVV10's energy from the gas was off by 0.38 eV on average (70% of their mean size), and too low in 16. Against seven measured activation energies of eliminations from silanes, halodisilanes and germanes in the gas, r²SCAN+rVV10 with zero-point terms was off by 0.18 eV on average (8%), and missed our mark on the changes between like reactions (0.28 eV off, or about 100% of their mean size). On those molecules ωB97M-V (7%) and CCSD(T) (5%) met our marks. The highest step of one atom's removal didn't predict the measured activation energies of eight whole etches of Si and SiO₂, and missed our mark. Three of those, all by halogens or their atoms, had a stage for which no path to a stable product was found, and the other five were off by 0.8 eV on average (about 80%). These checks, and any counts of repeated searches, are from calculations in our DFT code, another code. The quickest 26 of 28 steps that were searched afresh in both codes had the same sort of outcome, though in one a search found only a part of the path. Their r²SCAN+rVV10 barriers and other energies differed by a mean 0.018 eV (under 2%), and by at most 0.05 eV but for two reaction energies (0.13 and 0.28 eV), whose searches probably found different products. The other 2 weren't compared. RPBE has no dispersion term, so can put a state that dispersion binds, as it does a large adsorbed molecule, far too high. The methods' agreement is therefore also counted without it. A value “on a cluster” is a hybrid's on the slab, corrected to the named method on a cluster that is cut from it, and so isn't independent of that hybrid's."}, {"for": ["1, (*O)₂HfF₂, bond to *O (a back bond)", "2, (*O)HfF₃, bond to *O (a back bond)"], "about": "Plane-wave PAW DFT on slabs in VASP 6.6.1, with no zero-point terms. A learned potential proposed the structures, r²SCAN+rVV10 converged them, and any other method is a single point on those. Where 17 saddles from the same search were set against experiments, mostly for small molecules on silicon and metals, r²SCAN+rVV10's energy from the gas was off by 0.38 eV on average (70% of their mean size), and too low in 16. Against seven measured activation energies of eliminations from silanes, halodisilanes and germanes in the gas, r²SCAN+rVV10 with zero-point terms was off by 0.18 eV on average (8%), and missed our mark on the changes between like reactions (0.28 eV off, or about 100% of their mean size). On those molecules ωB97M-V (7%) and CCSD(T) (5%) met our marks. The highest step of one atom's removal didn't predict the measured activation energies of eight whole etches of Si and SiO₂, and missed our mark. Three of those, all by halogens or their atoms, had a stage for which no path to a stable product was found, and the other five were off by 0.8 eV on average (about 80%). These checks, and any counts of repeated searches, are from calculations in our DFT code, another code. The quickest 26 of 28 steps that were searched afresh in both codes had the same sort of outcome, though in one a search found only a part of the path. Their r²SCAN+rVV10 barriers and other energies differed by a mean 0.018 eV (under 2%), and by at most 0.05 eV but for two reaction energies (0.13 and 0.28 eV), whose searches probably found different products. The other 2 weren't compared. RPBE has no dispersion term, so can put a state that dispersion binds, as it does a large adsorbed molecule, far too high. The methods' agreement is therefore also counted without it."}], "members": [{"member": "0, (*O)₃HfF, bond to *O (a back bond)", "note": "Its own record lists a doubt. The bond may stay as a dative one, so this is an addition across it.", "r²SCAN+rVV10": -0.56, "HSE06-D3(BJ)": -0.38, "rev-vdW-DF2": -0.44, "RPBE": -0.04, "ωB97M-V on a cluster": -0.4}, {"member": "1, (*O)₂HfF₂, bond to *O (a back bond)", "note": "Only a part of the step has a saddle. Its path passes a lower adduct in which the bond stays as a dative one (intermediate 1, 0.11 eV below the product in r²SCAN+rVV10), and like steps that are written as additions stop at that adduct."}, {"member": "2, (*O)HfF₃, bond to *O (a back bond)", "r²SCAN+rVV10": -0.26, "HSE06-D3(BJ)": -0.03, "rev-vdW-DF2": -0.1, "RPBE": 0.36}], "agreement": {"margin": 0.03, "all methods but RPBE and ωB97M-V on a cluster": {"on_each_member's_sign": {"agree": 1, "disagree": 0, "too_close_to_tell": 1}, "on_each_pair's_order": {"agree": 1, "disagree": 0}}, "all methods": {"on_each_member's_sign": {"agree": 1, "disagree": 1}, "on_each_pair's_order": {"agree": 1, "disagree": 0}}, "HSE06-D3(BJ) against r²SCAN+rVV10": {"on_each_member's_sign": {"agree": 1, "disagree": 0, "too_close_to_tell": 1}, "on_each_pair's_order": {"agree": 1, "disagree": 0}, "mean_difference": 0.205, "mean_absolute_difference_as_percent_of_the_mean_size": 50.0, "mean_absolute_difference_in_changes_between_members_as_percent_of_their_mean_size": 16.7}, "rev-vdW-DF2 against r²SCAN+rVV10": {"on_each_member's_sign": {"agree": 2, "disagree": 0}, "on_each_pair's_order": {"agree": 1, "disagree": 0}, "mean_difference": 0.14, "mean_absolute_difference_as_percent_of_the_mean_size": 34.1, "mean_absolute_difference_in_changes_between_members_as_percent_of_their_mean_size": 13.3}, "RPBE against r²SCAN+rVV10": {"on_each_member's_sign": {"agree": 1, "disagree": 1}, "on_each_pair's_order": {"agree": 1, "disagree": 0}, "mean_difference": 0.57, "mean_absolute_difference_as_percent_of_the_mean_size": 139.0, "mean_absolute_difference_in_changes_between_members_as_percent_of_their_mean_size": 33.3}}}, {"quantity": "the adsorption energy, in eV", "methods_and_checks": [{"for": ["0, (*O)₃HfF, bond to *O (a back bond)"], "about": "Plane-wave PAW DFT on slabs in VASP 6.6.1, with no zero-point terms. A learned potential proposed the structures, r²SCAN+rVV10 converged them, and any other method is a single point on those. Where 17 saddles from the same search were set against experiments, mostly for small molecules on silicon and metals, r²SCAN+rVV10's energy from the gas was off by 0.38 eV on average (70% of their mean size), and too low in 16. Against seven measured activation energies of eliminations from silanes, halodisilanes and germanes in the gas, r²SCAN+rVV10 with zero-point terms was off by 0.18 eV on average (8%), and missed our mark on the changes between like reactions (0.28 eV off, or about 100% of their mean size). On those molecules ωB97M-V (7%) and CCSD(T) (5%) met our marks. The highest step of one atom's removal didn't predict the measured activation energies of eight whole etches of Si and SiO₂, and missed our mark. Three of those, all by halogens or their atoms, had a stage for which no path to a stable product was found, and the other five were off by 0.8 eV on average (about 80%). These checks, and any counts of repeated searches, are from calculations in our DFT code, another code. The quickest 26 of 28 steps that were searched afresh in both codes had the same sort of outcome, though in one a search found only a part of the path. Their r²SCAN+rVV10 barriers and other energies differed by a mean 0.018 eV (under 2%), and by at most 0.05 eV but for two reaction energies (0.13 and 0.28 eV), whose searches probably found different products. The other 2 weren't compared. RPBE has no dispersion term, so can put a state that dispersion binds, as it does a large adsorbed molecule, far too high. The methods' agreement is therefore also counted without it. A value “on a cluster” is a hybrid's on the slab, corrected to the named method on a cluster that is cut from it, and so isn't independent of that hybrid's."}, {"for": ["1, (*O)₂HfF₂, bond to *O (a back bond)", "2, (*O)HfF₃, bond to *O (a back bond)"], "about": "Plane-wave PAW DFT on slabs in VASP 6.6.1, with no zero-point terms. A learned potential proposed the structures, r²SCAN+rVV10 converged them, and any other method is a single point on those. Where 17 saddles from the same search were set against experiments, mostly for small molecules on silicon and metals, r²SCAN+rVV10's energy from the gas was off by 0.38 eV on average (70% of their mean size), and too low in 16. Against seven measured activation energies of eliminations from silanes, halodisilanes and germanes in the gas, r²SCAN+rVV10 with zero-point terms was off by 0.18 eV on average (8%), and missed our mark on the changes between like reactions (0.28 eV off, or about 100% of their mean size). On those molecules ωB97M-V (7%) and CCSD(T) (5%) met our marks. The highest step of one atom's removal didn't predict the measured activation energies of eight whole etches of Si and SiO₂, and missed our mark. Three of those, all by halogens or their atoms, had a stage for which no path to a stable product was found, and the other five were off by 0.8 eV on average (about 80%). These checks, and any counts of repeated searches, are from calculations in our DFT code, another code. The quickest 26 of 28 steps that were searched afresh in both codes had the same sort of outcome, though in one a search found only a part of the path. Their r²SCAN+rVV10 barriers and other energies differed by a mean 0.018 eV (under 2%), and by at most 0.05 eV but for two reaction energies (0.13 and 0.28 eV), whose searches probably found different products. The other 2 weren't compared. RPBE has no dispersion term, so can put a state that dispersion binds, as it does a large adsorbed molecule, far too high. The methods' agreement is therefore also counted without it."}], "members": [{"member": "0, (*O)₃HfF, bond to *O (a back bond)", "note": "Its own record lists a doubt. The bond may stay as a dative one, so this is an addition across it.", "r²SCAN+rVV10": -0.95, "HSE06-D3(BJ)": -0.74, "rev-vdW-DF2": -0.83, "RPBE": -0.36, "ωB97M-V on a cluster": -0.86}, {"member": "1, (*O)₂HfF₂, bond to *O (a back bond)", "note": "Its own record lists a doubt. Its path passes a lower adduct in which the bond stays as a dative one (intermediate 1, 0.11 eV below the product in r²SCAN+rVV10), and like steps that are written as additions stop at that adduct.", "r²SCAN+rVV10": -0.78, "HSE06-D3(BJ)": -0.58, "rev-vdW-DF2": -0.64, "RPBE": -0.16}, {"member": "2, (*O)HfF₃, bond to *O (a back bond)", "r²SCAN+rVV10": -0.75, "HSE06-D3(BJ)": -0.7, "rev-vdW-DF2": -0.69, "RPBE": -0.44}], "agreement": {"margin": 0.03, "all methods but RPBE and ωB97M-V on a cluster": {"on_each_member's_sign": {"agree": 3, "disagree": 0}, "on_each_pair's_order": {"agree": 2, "disagree": 0, "too_close_to_tell": 1}}, "all methods": {"on_each_member's_sign": {"agree": 3, "disagree": 0}, "on_each_pair's_order": {"agree": 1, "disagree": 1, "too_close_to_tell": 1}}, "HSE06-D3(BJ) against r²SCAN+rVV10": {"on_each_member's_sign": {"agree": 3, "disagree": 0}, "on_each_pair's_order": {"agree": 2, "disagree": 0, "too_close_to_tell": 1}, "mean_difference": 0.153, "mean_absolute_difference_as_percent_of_the_mean_size": 18.5, "mean_absolute_difference_in_changes_between_members_as_percent_of_their_mean_size": 80.0}, "rev-vdW-DF2 against r²SCAN+rVV10": {"on_each_member's_sign": {"agree": 3, "disagree": 0}, "on_each_pair's_order": {"agree": 2, "disagree": 0, "too_close_to_tell": 1}, "mean_difference": 0.107, "mean_absolute_difference_as_percent_of_the_mean_size": 12.9, "mean_absolute_difference_in_changes_between_members_as_percent_of_their_mean_size": 40.0}, "RPBE against r²SCAN+rVV10": {"on_each_member's_sign": {"agree": 3, "disagree": 0}, "on_each_pair's_order": {"agree": 1, "disagree": 1, "too_close_to_tell": 1}, "mean_difference": 0.507, "mean_absolute_difference_as_percent_of_the_mean_size": 61.3, "mean_absolute_difference_in_changes_between_members_as_percent_of_their_mean_size": 155.0}}}, {"quantity": "the reaction energy, in eV", "methods_and_checks": [{"for": ["0, (*O)₃HfF, bond to *O (a back bond)"], "about": "Plane-wave PAW DFT on slabs in VASP 6.6.1, with no zero-point terms. A learned potential proposed the structures, r²SCAN+rVV10 converged them, and any other method is a single point on those. Where 17 saddles from the same search were set against experiments, mostly for small molecules on silicon and metals, r²SCAN+rVV10's energy from the gas was off by 0.38 eV on average (70% of their mean size), and too low in 16. Against seven measured activation energies of eliminations from silanes, halodisilanes and germanes in the gas, r²SCAN+rVV10 with zero-point terms was off by 0.18 eV on average (8%), and missed our mark on the changes between like reactions (0.28 eV off, or about 100% of their mean size). On those molecules ωB97M-V (7%) and CCSD(T) (5%) met our marks. The highest step of one atom's removal didn't predict the measured activation energies of eight whole etches of Si and SiO₂, and missed our mark. Three of those, all by halogens or their atoms, had a stage for which no path to a stable product was found, and the other five were off by 0.8 eV on average (about 80%). These checks, and any counts of repeated searches, are from calculations in our DFT code, another code. The quickest 26 of 28 steps that were searched afresh in both codes had the same sort of outcome, though in one a search found only a part of the path. Their r²SCAN+rVV10 barriers and other energies differed by a mean 0.018 eV (under 2%), and by at most 0.05 eV but for two reaction energies (0.13 and 0.28 eV), whose searches probably found different products. The other 2 weren't compared. RPBE has no dispersion term, so can put a state that dispersion binds, as it does a large adsorbed molecule, far too high. The methods' agreement is therefore also counted without it. A value “on a cluster” is a hybrid's on the slab, corrected to the named method on a cluster that is cut from it, and so isn't independent of that hybrid's."}, {"for": ["1, (*O)₂HfF₂, bond to *O (a back bond)", "2, (*O)HfF₃, bond to *O (a back bond)"], "about": "Plane-wave PAW DFT on slabs in VASP 6.6.1, with no zero-point terms. A learned potential proposed the structures, r²SCAN+rVV10 converged them, and any other method is a single point on those. Where 17 saddles from the same search were set against experiments, mostly for small molecules on silicon and metals, r²SCAN+rVV10's energy from the gas was off by 0.38 eV on average (70% of their mean size), and too low in 16. Against seven measured activation energies of eliminations from silanes, halodisilanes and germanes in the gas, r²SCAN+rVV10 with zero-point terms was off by 0.18 eV on average (8%), and missed our mark on the changes between like reactions (0.28 eV off, or about 100% of their mean size). On those molecules ωB97M-V (7%) and CCSD(T) (5%) met our marks. The highest step of one atom's removal didn't predict the measured activation energies of eight whole etches of Si and SiO₂, and missed our mark. Three of those, all by halogens or their atoms, had a stage for which no path to a stable product was found, and the other five were off by 0.8 eV on average (about 80%). These checks, and any counts of repeated searches, are from calculations in our DFT code, another code. The quickest 26 of 28 steps that were searched afresh in both codes had the same sort of outcome, though in one a search found only a part of the path. Their r²SCAN+rVV10 barriers and other energies differed by a mean 0.018 eV (under 2%), and by at most 0.05 eV but for two reaction energies (0.13 and 0.28 eV), whose searches probably found different products. The other 2 weren't compared. RPBE has no dispersion term, so can put a state that dispersion binds, as it does a large adsorbed molecule, far too high. The methods' agreement is therefore also counted without it."}], "members": [{"member": "0, (*O)₃HfF, bond to *O (a back bond)", "note": "Its own record lists a doubt. The bond may stay as a dative one, so this is an addition across it. It's to the lowest product found, which is at another bond or site than the path. The path's own is -0.96 eV in r²SCAN+rVV10.", "r²SCAN+rVV10": -1.4, "HSE06-D3(BJ)": -1.23, "rev-vdW-DF2": -1.25, "RPBE": -0.91}, {"member": "1, (*O)₂HfF₂, bond to *O (a back bond)", "note": "Its own record lists a doubt. Its path passes a lower adduct in which the bond stays as a dative one (intermediate 1, 0.11 eV below the product in r²SCAN+rVV10), and like steps that are written as additions stop at that adduct. It's to the lowest product found. The path's own is -0.65 eV in r²SCAN+rVV10. The lowest product also has Hf81–O98 and Hf81–O105 formed, and O57–Hf81 parted, which its energy includes.", "r²SCAN+rVV10": -0.71, "HSE06-D3(BJ)": -0.54, "rev-vdW-DF2": -0.61, "RPBE": -0.47}, {"member": "2, (*O)HfF₃, bond to *O (a back bond)", "note": "It's to the lowest product found. The path's own is +0.96 eV in r²SCAN+rVV10.", "r²SCAN+rVV10": 0.84, "HSE06-D3(BJ)": 0.86, "rev-vdW-DF2": 0.57, "RPBE": -0.24}], "agreement": {"margin": 0.03, "all methods but RPBE": {"on_each_member's_sign": {"agree": 3, "disagree": 0}, "on_each_pair's_order": {"agree": 3, "disagree": 0}}, "all methods": {"on_each_member's_sign": {"agree": 2, "disagree": 1}, "on_each_pair's_order": {"agree": 3, "disagree": 0}}, "HSE06-D3(BJ) against r²SCAN+rVV10": {"on_each_member's_sign": {"agree": 3, "disagree": 0}, "on_each_pair's_order": {"agree": 3, "disagree": 0}, "mean_difference": 0.12, "mean_absolute_difference_as_percent_of_the_mean_size": 12.2, "mean_absolute_difference_in_changes_between_members_as_percent_of_their_mean_size": 6.7}, "rev-vdW-DF2 against r²SCAN+rVV10": {"on_each_member's_sign": {"agree": 3, "disagree": 0}, "on_each_pair's_order": {"agree": 3, "disagree": 0}, "mean_difference": -0.00667, "mean_absolute_difference_as_percent_of_the_mean_size": 17.6, "mean_absolute_difference_in_changes_between_members_as_percent_of_their_mean_size": 18.8}, "RPBE against r²SCAN+rVV10": {"on_each_member's_sign": {"agree": 2, "disagree": 1}, "on_each_pair's_order": {"agree": 3, "disagree": 0}, "mean_difference": -0.117, "mean_absolute_difference_as_percent_of_the_mean_size": 61.4, "mean_absolute_difference_in_changes_between_members_as_percent_of_their_mean_size": 70.1}}}]}